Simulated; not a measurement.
{"formula": "Mg4Ag3", "space_group": "I4/mmm", "property": "surface energy and work function", "of": {"face": "(1 0 1)", "terminations": ["Ag, with Ag at 0.46 Å and Ag at 0.93 Å beneath it as cut", "Mg, with Mg at 0.45 Å, Mg at 0.91 Å and Mg at 1.37 Å beneath it as cut"]}, "method": {"name": "r²SCAN on a slab", "program": "dft", "known_error": "In our r²SCAN tests, work functions were 0.2 eV too low on average and up to 0.7 (37 faces of 16 crystals), and five elements' mean surface energies within 21% of measurement; compounds' are untested."}, "notes": ["The surface stress is rough: in our test on one face of a metal, it went from 0.8 to 1.9 N/m with the mesh and the thickness.", "The cut breaks 30.5 Mg–Ag (2.83 to 2.88 Å), 15.2 Mg–Mg (3.11 to 3.34 Å) and 5.1 Ag–Ag (3.34 Å) bonds per nm², for the two new faces together.", "The slab's two sides differ, so its energy and stress are their means, and any pair of numbers is in the order of the terminations.", "The slab is bare and stoichiometric. A learned potential (PET-OMat) chose its cut and starting positions, from which r²SCAN relaxed it, with its middle held. A reconstruction may have been missed, and no other thickness was tried."], "structure": {"cell": {"a": 3.342, "c": 23.336}, "sites": [["Mg", "4e", 0, 0, 0.2935], ["Mg", "4e", 0, 0, 0.4307], ["Ag", "2a", 0, 0, 0], ["Ag", "4e", 0, 0, 0.1399]], "relaxed_in": "r²SCAN", "starting_structure": "a calculated one from the Alexandria database", "slab": {"atoms": 28, "thickness_A": 13.2, "surface_cell": {"a": 3.34, "b": 11.9, "gamma": 98.1}}}, "values": {"mean_surface_energy_J_per_m2": 1.07, "work_function_eV": [4.1, 3.5], "mean_tensile_surface_stress_averaged_over_directions_N_per_m": 1.0, "outer_atoms_move_out_from_slab_middle_A": [{"Ag": -0.16}, {"Mg": -0.04}]}, "ground_state": {"method": "r²SCAN", "program": "dft", "energy_above_hull_meV_per_atom": 2, "magnetic_order": "none"}, "notes_on_the_results": {"notes": ["Another cut of this face gives 1.07 J/m².", "Another cut of this face gives 1.07 J/m², as the mean of its two sides."]}, "run_times": {"this_property": ["The learned potential PET-OMat, first guess at the structure, which DFT may not use (7 atoms): 7 s on 4 vCPUs (Intel Xeon).", "The learned potential PET-OMat, screening and relaxations of candidate slabs, 3 runs (at most 112 atoms): from 39 s (1 face) to 2.4 min (14 faces) on 16 vCPUs (Intel Xeon), summing to 3.7 min.", "r²SCAN relaxation in a fixed cell (7 atoms, 121 k-points, cell with vacuum, 4 steps): 12 s on 4 vCPUs (Intel Xeon).", "r²SCAN relaxation in a fixed cell, 5 runs (cell with vacuum, 4 steps): from 28 s (28 atoms, 33 k-points) to 1.8 min (28 atoms, 44 k-points) on 16 vCPUs, summing to 4.7 min.", "r²SCAN single point, 4 runs (7 atoms): from 24 s (289 k-points, cell with vacuum) to 2.0 min (1,870 k-points) on 4 vCPUs (Intel Xeon), summing to 5.0 min.", "r²SCAN single point, 7 runs: from 19 s (14 atoms, 1,020 k-points) to 2.1 min (28 atoms, 85 k-points, cell with vacuum) on 16 vCPUs, summing to 5.8 min.", "Together these used 4.1 vCPU-hours.", "These runs were for 6 cuts of its faces together."]}}